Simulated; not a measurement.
{"series": "Exchange of hydroxide, oxide or water for L, with a charge of −1, and a proton, to give Sn(IV) with 2 × L, at a net charge of 0", "what_changes": "the ligand L", "about": "These values are gathered from the members' own records, and the series may have further members that aren't given here. A pair of members is compared in the methods that have both. The methods disagree on it if two put it in opposite orders, each by more than any stated margin, and it's otherwise too close to tell if one is within that margin. Signs are counted likewise. A percentage is null where the mean size is within the margin. Agreement between methods doesn't show that they're right.", "quantities": [{"quantity": "log₁₀ K of exchange, with 12 outer waters", "methods_and_checks": ["Single points in def2-TZVPD and SMD water, with any CCSD(T) in a local approximation (DLPNO) and near its basis limit, on B3LYP-D4's structures and vibrations of the lowest forms that a learned potential proposed, at 25 °C. Any CCSD(T) has ωB97M-V's outer waters. All methods share their arrangements, which scatter by about 6 kJ/mol a solute, so small differences between members may be chance. We found too few measured constants of this sort to check it. As a rough guide, this is the check of our binding constants. Against 553 binding constants that were measured, or follow from measured constants, ωB97M-V's values with 12 outer waters were 2.5 powers of ten off on average (50% of their mean size), with a mean error of +1.8."], "members": [{"member": "chloride, as Cl⁻", "note": "[SnCl(OH)₃(H₂O)₂] + Cl⁻ + H⁺ ⇌ [SnCl₂(OH)₂(H₂O)₂] + H₂O.", "ωB97M-V": 0.6, "PBE0-D3(BJ)": -0.9, "r²SCAN-D4": -2.2, "CCSD(T)": 1.8}, {"member": "sulfate, as HSO₄⁻", "note": "[Sn(SO₄)(OH)₂(H₂O)₃] + HSO₄⁻ + H⁺ ⇌ [Sn(HSO₄)(SO₄)(OH)(H₂O)₃] + H₂O.", "ωB97M-V": -2.9, "PBE0-D3(BJ)": -3.5, "r²SCAN-D4": -4.6}], "agreement": {"margin": 0.5, "all methods": {"on_each_member's_sign": {"agree": 1, "disagree": 1}, "on_each_pair's_order": {"agree": 1, "disagree": 0}}, "PBE0-D3(BJ) against ωB97M-V": {"on_each_member's_sign": {"agree": 1, "disagree": 1}, "on_each_pair's_order": {"agree": 1, "disagree": 0}, "mean_difference": -1.05, "mean_absolute_difference_as_percent_of_the_mean_size": 60.0, "mean_absolute_difference_in_changes_between_members_as_percent_of_their_mean_size": 25.7}, "r²SCAN-D4 against ωB97M-V": {"on_each_member's_sign": {"agree": 1, "disagree": 1}, "on_each_pair's_order": {"agree": 1, "disagree": 0}, "mean_difference": -2.25, "mean_absolute_difference_as_percent_of_the_mean_size": 128.6, "mean_absolute_difference_in_changes_between_members_as_percent_of_their_mean_size": 31.4}}}, {"quantity": "log₁₀ K of exchange, with no outer waters", "methods_and_checks": ["Single points in def2-TZVPD and SMD water, with any CCSD(T) in a local approximation (DLPNO) and near its basis limit, on B3LYP-D4's structures and vibrations of the lowest forms that a learned potential proposed, at 25 °C. Each species' form was chosen by ωB97M-V, allowing for outer waters, and so needn't be its lowest without them, or in another method. We found too few measured constants of this sort to check it. As a rough guide, this is the check of our binding constants. Against 553 binding constants that were measured, or follow from measured constants, ωB97M-V's values with no outer waters were 9.3 powers of ten off on average (185% of their mean size), with a mean error of +9.3."], "members": [{"member": "chloride, as Cl⁻", "note": "[SnCl(OH)₃(H₂O)₂] + Cl⁻ + H⁺ ⇌ [SnCl₂(OH)₂(H₂O)₂] + H₂O.", "ωB97M-V": 7.1, "PBE0-D3(BJ)": 10.6, "r²SCAN-D4": 9.0, "LC-ωPBE-D3(BJ)": 10.4, "CCSD(T)": 10.1}, {"member": "sulfate, as HSO₄⁻", "note": "[Sn(SO₄)(OH)₂(H₂O)₃] + HSO₄⁻ + H⁺ ⇌ [Sn(HSO₄)(SO₄)(OH)(H₂O)₃] + H₂O.", "ωB97M-V": -4.8, "PBE0-D3(BJ)": -1.6, "r²SCAN-D4": -3.1, "LC-ωPBE-D3(BJ)": -1.5}], "agreement": {"margin": 0.5, "all methods": {"on_each_member's_sign": {"agree": 2, "disagree": 0}, "on_each_pair's_order": {"agree": 1, "disagree": 0}}, "PBE0-D3(BJ) against ωB97M-V": {"on_each_member's_sign": {"agree": 2, "disagree": 0}, "on_each_pair's_order": {"agree": 1, "disagree": 0}, "mean_difference": 3.35, "mean_absolute_difference_as_percent_of_the_mean_size": 56.3, "mean_absolute_difference_in_changes_between_members_as_percent_of_their_mean_size": 2.5}, "r²SCAN-D4 against ωB97M-V": {"on_each_member's_sign": {"agree": 2, "disagree": 0}, "on_each_pair's_order": {"agree": 1, "disagree": 0}, "mean_difference": 1.8, "mean_absolute_difference_as_percent_of_the_mean_size": 30.3, "mean_absolute_difference_in_changes_between_members_as_percent_of_their_mean_size": 1.7}, "LC-ωPBE-D3(BJ) against ωB97M-V": {"on_each_member's_sign": {"agree": 2, "disagree": 0}, "on_each_pair's_order": {"agree": 1, "disagree": 0}, "mean_difference": 3.3, "mean_absolute_difference_as_percent_of_the_mean_size": 55.5, "mean_absolute_difference_in_changes_between_members_as_percent_of_their_mean_size": 0.0}}}, {"quantity": "the product's shortest bond from the centre to that ligand, in Å", "methods_and_checks": ["B3LYP-D4 in C-PCM water, with no outer waters. Each species' form was chosen by ωB97M-V, allowing for outer waters, and so needn't be its lowest without them, or in another method."], "members": [{"member": "chloride, as Cl⁻", "note": "In [SnCl₂(OH)₂(H₂O)₂].", "B3LYP-D4": 2.416}, {"member": "sulfate, as HSO₄⁻", "note": "In [Sn(HSO₄)(SO₄)(OH)(H₂O)₃].", "B3LYP-D4": 2.051}]}]}